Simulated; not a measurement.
{"formula": "Y6GeC2S3", "space_group": "C2/m", "property": "band gap", "method": {"name": "HSE06, without phonons or spin–orbit coupling", "program": "dft", "known_error": "In our tests HSE06 closed several narrow gaps, of up to 0.3 eV, and an optical one of 0.75 eV. A zero can also be false where the real crystal has a lower symmetry."}, "notes": ["The calculation keeps the crystal's symmetry, so it could miss a gap that needs orbitals or charges to order, or atoms to pair."], "values": {"band_gap_eV": 0.0}, "structure": {"cell": {"a": 17.002, "b": 3.801, "c": 7.888, "beta": 104.15}, "sites": [["Y", "4i", 0.1699, 0, 0.1178], ["Y", "4i", 0.1772, 0, 0.5629], ["Y", "4i", 0.4859, 0, 0.7388], ["Ge", "2a", 0, 0, 0], ["C", "4i", 0.3291, 0, 0.6585], ["S", "2c", 0, 0, 0.5], ["S", "4i", 0.3351, 0, 0.1691]], "relaxed_in": "r²SCAN", "starting_structure": "a calculated one from the Alexandria database"}, "ground_state": {"method": "r²SCAN", "program": "dft", "energy_above_hull_meV_per_atom": 62, "band_gap_eV": 0.0, "magnetic_order": "none"}, "run_times": {"this_property": ["HSE06 single point with band energies (12 atoms, 80 k-points, bands at 6 k-points): 27 s on 16 vCPUs (AMD EPYC)."]}}